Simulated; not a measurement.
{"series": "Loss of Me from HfMeₙCp₄₋ₙ as a radical, in the gas", "what_changes": "the number of Me ligands, n", "about": "These values are gathered from the members' own records, and the series may have further members that aren't given here. A pair of members is compared in the methods that have both. The methods disagree on it if two put it in opposite orders, each by more than any stated margin, and it's otherwise too close to tell if one is within that margin. Signs are counted likewise. A percentage is null where the mean size is within the margin. Agreement between methods doesn't show that they're right.", "quantities": [{"quantity": "the reaction's enthalpy at 298 K, in kJ/mol", "methods_and_checks": ["Single points, in Gaussian bases, on PBE0-D3(BJ) structures, with shared vibrational and spin–orbit terms. CCSD(T) is in a triple-zeta basis, with MP2's correction to quadruple zeta. A member may never have been made. The check that follows covers only the members that are marked as within it. On 30 measured transition metals' bond enthalpies (nearly all to F, Cl or methyl, and none of them to Zr or Hf), ωB97M-V is off by a mean of 18 kJ/mol (4.8%), and passes the marks that were set beforehand."], "members": [{"member": "HfCp2Me2", "ωB97M-V": 288.9, "PBE0-D3(BJ)": 274.3, "r²SCAN-D4": 263.0, "ωB97M(2)": 290.6, "CCSD(T)": 284.4}, {"member": "HfCpMe3", "ωB97M-V": 332.3, "PBE0-D3(BJ)": 318.6, "r²SCAN-D4": 307.8, "ωB97M(2)": 332.8, "CCSD(T)": 326.2}, {"member": "HfMe4", "ωB97M-V": 344.6, "PBE0-D3(BJ)": 330.2, "r²SCAN-D4": 318.8, "ωB97M(2)": 342.3, "CCSD(T)": 338.5}], "agreement": {"margin": 4.0, "all methods": {"on_each_member's_sign": {"agree": 3, "disagree": 0}, "on_each_pair's_order": {"agree": 3, "disagree": 0}}, "PBE0-D3(BJ) against ωB97M-V": {"on_each_member's_sign": {"agree": 3, "disagree": 0}, "on_each_pair's_order": {"agree": 3, "disagree": 0}, "mean_difference": -14.2, "mean_absolute_difference_as_percent_of_the_mean_size": 4.4, "mean_absolute_difference_in_changes_between_members_as_percent_of_their_mean_size": 1.6}, "r²SCAN-D4 against ωB97M-V": {"on_each_member's_sign": {"agree": 3, "disagree": 0}, "on_each_pair's_order": {"agree": 3, "disagree": 0}, "mean_difference": -25.4, "mean_absolute_difference_as_percent_of_the_mean_size": 7.9, "mean_absolute_difference_in_changes_between_members_as_percent_of_their_mean_size": 2.5}, "ωB97M(2) against ωB97M-V": {"on_each_member's_sign": {"agree": 3, "disagree": 0}, "on_each_pair's_order": {"agree": 3, "disagree": 0}, "mean_difference": -0.0333, "mean_absolute_difference_as_percent_of_the_mean_size": 0.5, "mean_absolute_difference_in_changes_between_members_as_percent_of_their_mean_size": 7.2}, "CCSD(T) against ωB97M-V": {"on_each_member's_sign": {"agree": 3, "disagree": 0}, "on_each_pair's_order": {"agree": 3, "disagree": 0}, "mean_difference": -5.57, "mean_absolute_difference_as_percent_of_the_mean_size": 1.7, "mean_absolute_difference_in_changes_between_members_as_percent_of_their_mean_size": 2.9}}}, {"quantity": "the length of the bond that breaks, in Å", "methods_and_checks": ["Relaxed in PBE0-D3(BJ), in the DFT code. On 33 measured gas-phase bond lengths, PBE0-D3(BJ) is off by a mean of 0.009 Å (0.5%), and passes the marks that were set beforehand."], "members": [{"member": "HfCp2Me2", "PBE0-D3(BJ)": 2.247}, {"member": "HfCpMe3", "PBE0-D3(BJ)": 2.213}, {"member": "HfMe4", "PBE0-D3(BJ)": 2.199}]}]}